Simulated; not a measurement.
{"formula": "LiB13C2", "space_group": "Imma", "property": "point defect", "of": {"defect": "interstitial H"}, "method": {"name": "DD-RSH-CAM supercell at one k-point, with the atoms held where r²SCAN left them after a search in PBEsol, and corrected for its size", "program": "VASP 6.6.1, with our DFT code for the band gap and the permittivities, and pydefect 0.10.1 for the correction", "known_error": "Hydrogen's levels were 0.13 eV from measured ones on average in eight semiconductors, though in wide gaps it came out deep where a shallow state is also seen."}, "notes": ["Charges from +1 to −1 were calculated, in a supercell of 128 atoms whose images lie 9.8 Å apart. There, at one mean-value k-point, away from Γ, VASP relaxed twelve defect structures with PBEsol, and then, with r²SCAN, the best at each charge that the defect held. A relaxation stops, often at its first step in the second functional, once it is predicted to gain under 4 meV more in the first or 8 meV in the second, and that gain is counted. One that runs out of steps may have up to 50 meV left. The size correction (after Kumagai and Oba) uses a static permittivity of 9.3 to 19.3 by axis.", "Only its likeliest places were calculated, so a lower one may have been missed. Only the nearest neighbours are listed, so longer bonds may be left out.", "The remaining notes are on the crystal's structure and ground state.", "The gap in r²SCAN is typically 20 to 30% too narrow, by our tests."], "values": {"host_band_gap_eV": 3.62, "stable_charges": [1, -1], "transition_levels": [{"charges": "+1/-1", "above_valence_band_eV": 1.39, "below_conduction_band_eV": 2.24}]}, "structure": {"cell": {"a": 5.664, "b": 10.81, "c": 8.028}, "sites": [["Li", "4e", 0, 0.25, 0.1962], ["B", "4e", 0, 0.25, 0.8641], ["B", "8h", 0, 0.0738, 0.6772], ["B", "8h", 0, 0.1667, 0.4878], ["B", "16j", 0.1604, 0.0689, 0.3408], ["B", "16j", 0.2469, 0.0717, 0.9485], ["C", "8h", 0, 0.1193, 0.8704]], "relaxed_in": "r²SCAN", "starting_structure": "a calculated one from the Materials Project"}, "ground_state": {"method": "r²SCAN", "program": "our DFT code", "energy_above_hull_meV_per_atom": 0, "magnetic_order": "none"}, "notes_on_the_results": {"notes": ["VASP then ran DD-RSH-CAM on two of the defect's structures and on the perfect cell, with the atoms held. Those are the states that were stable in r²SCAN or might become so, and the hybrid hasn't tested any other charge. The valence-band top is the perfect cell's highest level, moved by r²SCAN's step from its k-point to the true top, and the gap of 3.6 eV is DD-RSH-CAM's by our DFT code. DD-RSH-CAM's share of exact exchange falls from 100% at short range to 15% at long range, which is the inverse of the crystal's electronic permittivity, and is half way between at 0.3 Å.", "As the Fermi level rises through the gap, the defect's charge goes from +1 to −1. (+1/−1) lies 1.39 eV above the valence-band top and 2.24 eV below the conduction-band bottom. It takes more than one electron at once (negative U), and there the charge 0 lies 1.23 eV higher by a hydrogen-like estimate.", "Counting from the valence-band top, the study from r²SCAN's energies, in HSE06's gap of 3.4 eV, has (+1/−1) at 1.33 eV. That puts (+1/−1) 2.06 eV below HSE06's conduction-band bottom.", "At a charge of +1, it has 2 B at 1.30 Å. At a charge of −1, it has 2 B at 1.32 Å."]}, "run_times": {"this_property": ["Our DFT code, r²SCAN DFPT permittivity and Born charges with their ground state (32 atoms, 45 k-points, further k-points of its own for the field's response): 11 s on 16 vCPUs (AMD EPYC).", "Our DFT code, RPA@r²SCAN dielectric matrix at one q-point with its ground state (32 atoms, 3 k-points, 1,025 empty bands, 150 eV screening cutoff): 19 s on 16 vCPUs (AMD EPYC).", "Our DFT code, DD-RSH-CAM single point (32 atoms, 45 k-points): 60 s on 16 vCPUs (AMD EPYC).", "Our DFT code, DD-RSH-CAM's screened stand-in single point with band energies (32 atoms, 45 k-points, bands at 4 k-points): 1.7 min on 16 vCPUs (AMD EPYC).", "Our DFT code, r²SCAN single point (32 atoms, 45 k-points): 7 s on 4 vCPUs (Intel Xeon).", "Our DFT code, HSE06 single point with band energies (32 atoms, 45 k-points, bands at 4 k-points): 1.7 min on 16 vCPUs (AMD EPYC).", "Our DFT code, r²SCAN single point with band energies (32 atoms, 75 k-points, bands at 4 k-points): 9 s on 4 vCPUs (Intel Xeon).", "Our DFT code, r²SCAN DFPT Γ-point phonons, permittivity and Born charges with their ground state (32 atoms, 45 k-points, further k-points of its own for the field's response): 51 s on 16 vCPUs (AMD EPYC).", "Our DFT code, r²SCAN DFPT Γ-point phonons with their ground state (32 atoms, 160 k-points): 94 s on 16 vCPUs (AMD EPYC).", "pydefect, finite-size charge corrections, 14 runs: 2 to 4 s each on 4 vCPUs, summing to 41 s.", "Its runs, timed or not, include those on the perfect crystal, and the semilocal search for the defect's structures."]}}